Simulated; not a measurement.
{"material": "amorphous SiO₂/largely crystalline HfO₂ with an oxide layer of 75% Al and 25% Te", "family": "dipole layers between amorphous silica and largely crystalline hafnia", "design": {"dopant": "Al", "codopant": "Te", "share": 25}, "added_cations_1e14_per_cm2": {"Al": 5.44, "Te": 1.81}, "method": "Learned potentials made this structure. NEP89 quenched the two films, and PET-MAD relaxed them, and then, with every mass set to 25 u, melted the middle of the stack at 5000 K, held it at 3200 K for 4.5 ps, cooled it to 1400 K in 9 ps and then to 100 K, and relaxed it. r²SCAN at 500 eV (PAW, Γ point, dipole correction) then relaxed it for up to 12 steps, towards 0.12 eV/Å. Atoms tagged 0 stayed where the potentials put them, and those tagged 2 moved as one body. The undoped stacks' and crystalline oxides' values were calculated beforehand in the DFT code, with the same PAW files. A threshold shift is the vacuum step of a blank, which is the same stack with a layer of HfO₂, less this stack's.", "check_against_measurements": "This method missed its check: for six elements, differences between mean shifts were 0.32 V off, where 0.25 was allowed and predicting no change gives 0.44. That supports a large change's direction, and not its size. The other quantities are unchecked. Measured with Al alone, in other stacks: +40 mV for each 10¹⁴/cm² (Suarez-Segovia et al., IEEE Electron Device Letters), and +0.12 V for 0.56 nm of its oxide (Zheng et al., IEEE Transactions on Electron Devices, 2022). No measured shift was compared for Te.", "limits": "There is no silicon channel, gate metal or fixed charge, and the layer was put at the interface by hand. The potentials have no explicit long-range electrostatics. PET-MAD's energies favour large dipoles more than r²SCAN's do, so it probably exaggerates differences between layers. The slab's free faces can set its gap. The melt's height is fixed by an assumed volume for each oxide, which the added thickness mostly repeats.", "note": "This is one small glass. Its step scatters from glass to glass by 0.6 to 1.2 V, depending on the layer, so only the mean of many is a prediction. A state's shares are as the DFT code divides it among the atoms, and another division would give other shares.", "zero_of_the_shifts": "The blank only adds HfO₂ to HfO₂, which should shift nothing, yet its vacuum step lies 0.26 ± 0.05 V from that of the stack with no layer, for an unknown cause. So the zero of these shifts is unsure by about that much, and those from the blank were mostly more negative than the measured ones. This layer's mean shift is negative from the blank and positive from the stack with no layer, so the calculation doesn't show which way it moves a threshold.", "threshold_shift_of_all_cells_V": {"mean": -0.056, "standard_error": 0.079, "cells": 127, "mean_from_the_stack_with_no_layer": 0.21}, "r2SCAN": {"vacuum_step_hafnia_less_silica_eV": -1.318, "slab_gap_eV": 4.226, "highest_filled_state_shares": {"O": 0.93, "Si": 0.0, "Hf": 0.06, "Al": 0.0, "Te": 0.0}, "lowest_empty_state_shares": {"O": 0.45, "Si": 0.03, "Hf": 0.02, "Al": 0.0, "Te": 0.49}, "threshold_shift_V": 0.029, "largest_force_left_eV_per_angstrom": 0.08, "dopants": {"Al": {"effective_coordination_number": 4.15, "oxygen_bond_angstrom": 1.804, "share_of_its_oxygens_on_Si": 0.25, "share_of_its_oxygens_on_Hf": 0.65}, "Te": {"effective_coordination_number": 2.97, "oxygen_bond_angstrom": 1.866, "share_of_its_oxygens_on_Si": 0.5, "share_of_its_oxygens_on_Hf": 0.33}}, "Si_O_Si_bridges": 43, "oxygens_on_one_Si": 10, "O_O_bonds": 0}, "structure_from_the_learned_potentials": {"cell_angstrom": [10.5, 10.5, 29.0], "elements": "O O O Si O Si Si Si Si O O O Si O O Si O O Si O Si O O Si O Si O Si O Si O O O O O Si O O Si O Si O O O O O O Si O O O O O O O Si O Si Si Si Si O Si O O O O O Si O O O O Hf O Hf Hf O O O O O O O O O Hf Hf O O O Hf O Hf O O O O Hf O Hf O O O Hf O Hf Hf O O O O Hf Hf Hf O Hf Hf O Hf O O O Hf Hf Hf O O O Hf O Hf O O O O O O O O Hf O O O O Al Te O O Al Al O O Al O O Te O O O O Al O Al O", "tags": "101001111001011111000011000010001111110101010010000100011110101101010100221221221222211121211122222122112111212212211112111122121221112121111222111111111111111111111", "positions_angstrom": [[2.61, 5.043, 10.457], [8.64, 5.703, 7.624], [1.847, 9.688, 9.148], [5.654, 4.928, 6.814], [6.681, 10.021, 8.924], [6.185, 1.047, 9.212], [0.25, 1.873, 15.708], [2.916, 6.339, 11.428], [1.486, 4.743, 9.34], [6.353, 4.644, 8.26], [8.553, 8.902, 7.506], [2.049, 1.886, 12.718], [1.719, 0.686, 8.605], [8.241, 0.839, 12.196], [9.48, 6.112, 11.57], [9.31, 10.247, 11.495], [4.966, 0.895, 10.277], [0.302, 0.218, 11.804], [2.967, 1.622, 6.036], [2.766, 3.223, 5.725], [8.082, 9.222, 9.003], [2.188, 3.916, 8.094], [8.038, 7.835, 9.887], [1.724, 0.886, 11.476], [8.873, 7.211, 5.477], [7.969, 4.474, 8.471], [9.904, 9.843, 5.465], [2.728, 4.519, 6.678], [8.907, 3.342, 11.892], [0.227, 0.651, 6.006], [0.451, 7.987, 6.846], [4.494, 1.259, 5.542], [6.312, 2.816, 12.354], [9.069, 10.202, 9.882], [8.138, 4.674, 10.008], [2.775, 8.41, 9.404], [1.634, 1.572, 9.98], [4.809, 7.858, 14.033], [8.563, 2.838, 6.083], [2.946, 10.331, 11.496], [8.208, 5.837, 6.053], [7.268, 1.987, 10.034], [2.876, 1.287, 7.63], [5.375, 9.379, 12.102], [8.455, 3.114, 7.697], [5.592, 3.574, 5.949], [4.507, 6.566, 11.434], [9.53, 8.482, 6.292], [0.432, 0.506, 7.621], [6.58, 5.996, 6.006], [1.726, 0.815, 5.344], [4.812, 9.518, 16.235], [4.114, 5.325, 6.94], [0.811, 6.047, 8.632], [7.326, 1.817, 5.668], [8.425, 7.409, 11.44], [4.036, 2.664, 14.187], [4.432, 10.006, 10.954], [2.85, 1.506, 14.116], [1.43, 6.865, 7.38], [7.657, 2.276, 11.605], [1.761, 5.754, 6.229], [9.421, 4.604, 10.963], [0.231, 4.098, 10.168], [8.563, 4.352, 5.397], [2.182, 7.586, 10.667], [5.712, 1.647, 7.781], [4.27, 8.916, 9.749], [5.797, 2.002, 6.21], [9.111, 8.755, 12.08], [2.737, 7.598, 8.011], [9.898, 2.016, 5.702], [8.315, 3.052, 21.843], [9.789, 10.051, 23.228], [3.968, 9.83, 18.739], [9.79, 3.051, 23.228], [1.951, 8.301, 22.124], [6.696, 8.334, 19.995], [0.584, 4.799, 23.595], [3.064, 6.551, 21.84], [7.519, 3.128, 18.227], [5.785, 6.553, 21.646], [8.643, 1.302, 23.656], [3.392, 4.801, 23.654], [8.313, 6.554, 21.844], [2.433, 6.087, 12.945], [5.884, 3.029, 19.417], [3.525, 8.377, 17.322], [0.584, 8.302, 23.598], [9.21, 6.853, 19.245], [5.784, 10.051, 21.647], [5.707, 10.164, 19.603], [5.165, 1.519, 17.455], [0.631, 6.449, 19.556], [0.538, 3.05, 21.64], [5.832, 1.301, 23.603], [3.066, 3.051, 21.839], [8.644, 8.303, 23.656], [4.538, 3.05, 23.23], [4.425, 1.603, 19.862], [7.202, 1.302, 22.132], [3.391, 1.302, 23.653], [6.916, 9.846, 17.96], [1.6, 9.441, 17.663], [7.203, 4.802, 22.13], [2.461, 3.106, 18.063], [5.684, 6.478, 19.494], [8.349, 8.306, 18.166], [0.535, 10.05, 21.641], [7.007, 4.834, 20.017], [0.536, 6.552, 21.641], [8.645, 4.804, 23.655], [3.396, 6.381, 14.732], [7.2, 8.302, 22.133], [1.954, 4.799, 22.124], [9.602, 2.086, 19.76], [3.066, 5.178, 17.657], [3.316, 1.284, 18.271], [8.43, 4.986, 16.26], [4.535, 10.051, 23.231], [1.38, 8.3, 20.035], [3.583, 0.111, 14.092], [10.195, 4.611, 18.651], [8.286, 4.994, 18.249], [1.952, 1.302, 22.124], [9.789, 6.552, 23.227], [2.228, 7.918, 15.584], [5.833, 4.8, 23.6], [1.824, 4.828, 19.985], [4.536, 6.55, 23.23], [5.788, 3.05, 21.646], [8.607, 1.199, 18.37], [9.806, 0.9, 14.835], [9.627, 8.065, 16.702], [3.391, 8.301, 23.652], [3.96, 7.201, 19.0], [0.584, 1.302, 23.595], [7.026, 1.216, 19.924], [4.777, 4.602, 18.758], [10.429, 1.853, 17.325], [0.74, 3.003, 19.337], [3.063, 10.051, 21.84], [8.312, 10.052, 21.843], [5.832, 8.301, 23.605], [7.138, 7.033, 12.29], [0.836, 9.872, 19.377], [4.655, 3.762, 12.754], [2.665, 4.857, 15.793], [6.488, 0.113, 14.697], [8.044, 1.095, 14.791], [6.142, 0.293, 16.54], [4.252, 6.589, 16.634], [9.562, 9.879, 18.898], [0.856, 8.09, 16.692], [5.093, 5.121, 13.913], [7.01, 6.662, 17.968], [8.938, 4.317, 14.6], [0.022, 3.442, 15.175], [7.828, 2.837, 14.452], [7.777, 1.109, 16.523], [1.854, 1.6, 15.419], [4.972, 9.612, 14.374], [1.671, 1.006, 19.677], [5.511, 7.581, 12.422], [1.557, 6.691, 17.753]]}, "structure_after_r2SCAN": {"cell_angstrom": [10.5, 10.5, 29.0], "elements": "O O O Si O Si Si Si Si O O O Si O O Si O O Si O Si O O Si O Si O Si O Si O O O O O Si O O Si O Si O O O O O O Si O O O O O O O Si O Si Si Si Si O Si O O O O O Si O O O O Hf O Hf Hf O O O O O O O O O Hf Hf O O O Hf O Hf O O O O Hf O Hf O O O Hf O Hf Hf O O O O Hf Hf Hf O Hf Hf O Hf O O O Hf Hf Hf O O O Hf O Hf O O O O O O O O Hf O O O O Al Te O O Al Al O O Al O O Te O O O O Al O Al O", "tags": "101001111001011111000011000010001111110101010010000100011110101101010100221221221222211121211122222122112111212212211112111122121221112121111222111111111111111111111", "positions_angstrom": [[2.618, 5.038, 10.45], [8.64, 5.703, 7.624], [1.843, 9.68, 9.141], [5.654, 4.928, 6.814], [6.681, 10.021, 8.924], [6.203, 1.051, 9.208], [0.537, 1.672, 15.613], [3.003, 6.317, 11.41], [1.501, 4.746, 9.33], [6.353, 4.644, 8.26], [8.553, 8.902, 7.506], [2.209, 1.779, 12.699], [1.719, 0.686, 8.605], [8.359, 0.781, 12.184], [9.584, 6.08, 11.487], [9.404, 10.185, 11.463], [4.994, 0.895, 10.283], [0.399, 0.143, 11.772], [2.967, 1.622, 6.036], [2.766, 3.223, 5.725], [8.082, 9.222, 9.003], [2.188, 3.916, 8.094], [8.067, 7.824, 9.866], [1.826, 0.802, 11.456], [8.873, 7.211, 5.477], [7.969, 4.474, 8.471], [9.904, 9.843, 5.465], [2.728, 4.519, 6.678], [8.996, 3.283, 11.837], [0.227, 0.651, 6.006], [0.451, 7.987, 6.846], [4.494, 1.259, 5.542], [6.461, 2.73, 12.408], [9.108, 10.176, 9.863], [8.145, 4.65, 10.01], [2.795, 8.415, 9.394], [1.699, 1.549, 9.994], [5.027, 7.776, 13.97], [8.563, 2.838, 6.083], [3.025, 10.226, 11.462], [8.208, 5.837, 6.053], [7.317, 1.952, 10.027], [2.876, 1.287, 7.63], [5.523, 9.285, 11.953], [8.455, 3.114, 7.697], [5.592, 3.574, 5.949], [4.597, 6.518, 11.356], [9.53, 8.482, 6.292], [0.432, 0.506, 7.621], [6.58, 5.996, 6.006], [1.726, 0.815, 5.344], [5.049, 9.414, 16.21], [4.114, 5.325, 6.94], [0.811, 6.047, 8.632], [7.326, 1.817, 5.668], [8.51, 7.361, 11.392], [4.219, 2.586, 14.102], [4.516, 9.951, 10.894], [3.09, 1.38, 14.038], [1.43, 6.865, 7.38], [7.76, 2.204, 11.588], [1.761, 5.754, 6.229], [9.462, 4.564, 10.916], [0.251, 4.046, 10.105], [8.563, 4.352, 5.397], [2.262, 7.579, 10.677], [5.712, 1.647, 7.781], [4.304, 8.922, 9.648], [5.797, 2.002, 6.21], [9.2, 8.695, 12.048], [2.737, 7.598, 8.011], [9.898, 2.016, 5.702], [8.751, 2.835, 21.783], [10.225, 9.834, 23.168], [4.362, 9.592, 18.751], [10.227, 2.834, 23.168], [2.388, 8.084, 22.065], [7.136, 8.116, 19.942], [1.021, 4.582, 23.535], [3.501, 6.334, 21.78], [7.949, 2.92, 18.167], [6.222, 6.336, 21.586], [9.08, 1.085, 23.596], [3.828, 4.584, 23.594], [8.749, 6.337, 21.784], [2.598, 6.036, 12.943], [6.289, 2.799, 19.33], [3.848, 8.176, 17.345], [1.02, 8.084, 23.538], [9.631, 6.65, 19.173], [6.221, 9.834, 21.587], [6.12, 9.952, 19.555], [5.581, 1.326, 17.487], [1.042, 6.253, 19.504], [0.974, 2.833, 21.58], [6.269, 1.084, 23.543], [3.503, 2.834, 21.78], [9.08, 8.086, 23.597], [4.975, 2.833, 23.17], [4.832, 1.377, 19.834], [7.638, 1.085, 22.072], [3.827, 1.085, 23.593], [7.238, 9.567, 17.87], [1.956, 9.296, 17.67], [7.64, 4.585, 22.07], [2.875, 2.871, 18.028], [6.113, 6.252, 19.445], [8.723, 8.103, 18.123], [0.972, 9.833, 21.581], [7.429, 4.613, 19.954], [0.972, 6.334, 21.581], [9.081, 4.587, 23.595], [3.668, 6.25, 14.701], [7.636, 8.085, 22.073], [2.39, 4.582, 22.065], [10.031, 1.886, 19.695], [3.468, 4.989, 17.626], [3.706, 1.038, 18.254], [8.844, 4.805, 16.213], [4.972, 9.834, 23.171], [1.801, 8.097, 19.988], [3.887, 0.027, 13.973], [10.621, 4.41, 18.606], [8.709, 4.785, 18.2], [2.389, 1.084, 22.064], [10.225, 6.334, 23.168], [2.559, 7.797, 15.559], [6.269, 4.583, 23.54], [2.264, 4.64, 19.908], [4.972, 6.333, 23.17], [6.224, 2.833, 21.586], [9.029, 1.01, 18.305], [10.076, 0.729, 14.728], [9.99, 7.917, 16.652], [3.827, 8.084, 23.592], [4.376, 6.948, 18.961], [1.02, 1.085, 23.536], [7.449, 0.996, 19.859], [5.216, 4.392, 18.662], [10.761, 1.639, 17.226], [1.167, 2.816, 19.304], [3.5, 9.834, 21.78], [8.749, 9.835, 21.784], [6.268, 8.084, 23.545], [7.243, 6.932, 12.234], [1.196, 9.682, 19.417], [4.806, 3.668, 12.669], [2.968, 4.713, 15.781], [6.768, -0.062, 14.662], [8.316, 0.934, 14.743], [6.486, 0.086, 16.512], [4.599, 6.436, 16.562], [9.931, 9.667, 18.894], [1.209, 7.977, 16.667], [5.274, 5.017, 13.807], [7.42, 6.437, 17.918], [9.258, 4.13, 14.545], [0.333, 3.24, 15.076], [8.105, 2.689, 14.463], [8.121, 0.877, 16.483], [2.133, 1.39, 15.358], [5.212, 9.5, 14.379], [2.078, 0.806, 19.668], [5.631, 7.518, 12.325], [1.976, 6.568, 17.718]]}, "run_times": ["melt and quench of 2 cells with the learned potential PET-MAD, 64 runs (165 atoms): 1,908 to 4,987 s each on 4 vCPUs (AMD EPYC, Intel Xeon).", "r²SCAN relaxation, 128 runs (165 atoms): 108 to 736 s each on 16 vCPUs (AMD EPYC, Intel Xeon).", "HSE06 single point, 4 runs (165 atoms): 373 to 729 s each on 16 vCPUs (AMD EPYC, Intel Xeon)."]}